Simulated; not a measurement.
{"material": "amorphous SiO₂/largely crystalline HfO₂ with an oxide layer of 50% Nb and 50% Tb", "family": "dipole layers between amorphous silica and largely crystalline hafnia", "design": {"dopant": "Nb", "codopant": "Tb", "share": 50}, "added_cations_1e14_per_cm2": {"Nb": 3.63, "Tb": 3.63}, "method": "Learned potentials made this structure. NEP89 quenched the two films, and PET-MAD relaxed them, and then, with every mass set to 25 u, melted the middle of the stack at 5000 K, held it at 3200 K for 4.5 ps, cooled it to 1400 K in 9 ps and then to 100 K, and relaxed it. r²SCAN in our DFT code at 500 eV (PAW, Γ point, dipole correction) then relaxed it for up to 12 steps, towards 0.12 eV/Å. Atoms tagged 0 stayed where the potentials put them, and those tagged 2 moved as one body. The undoped stacks' and crystalline oxides' values were calculated beforehand in our DFT code, with the same PAW files. A threshold shift is the vacuum step of a blank, which is the same stack with a layer of HfO₂, less this stack's. The learned potential is poor for open 4f shells, so it melted Y in place of Tb, and only the DFT relaxation tells the two apart. There Tb is trivalent, with its 4f electrons held in the core, so their levels are left out of the gap.", "check_against_measurements": "This method missed its check: for six elements, differences between mean shifts were 0.32 V off, where 0.25 was allowed and predicting no change gives 0.44. That supports a large change's direction, and not its size. The other quantities are unchecked. No measured shift was compared for Nb. No measured shift was compared for Tb.", "limits": "There is no silicon channel, gate metal or fixed charge, and the layer was put at the interface by hand. The potentials have no explicit long-range electrostatics. PET-MAD's energies favour large dipoles more than r²SCAN's do, so it probably exaggerates differences between layers. The slab's free faces can set its gap. The melt's height is fixed by an assumed volume for each oxide, which the added thickness mostly repeats.", "note": "This is one small glass. Its step scatters from glass to glass by 0.6 to 1.2 V, depending on the layer, so only the mean of many is a prediction. A state's shares are as our DFT code divides it among the atoms, and another division would give other shares.", "caution": "Some of these results are doubtful; see the notes after them.", "zero_of_the_shifts": "The blank only adds HfO₂ to HfO₂, which should shift nothing, yet its vacuum step lies 0.26 ± 0.05 V from that of the stack with no layer, for an unknown cause. So the zero of these shifts is unsure by about that much, and those from the blank were mostly more negative than the measured ones. This layer's mean shift is negative from the blank and positive from the stack with no layer, so the calculation doesn't show which way it moves a threshold.", "threshold_shift_of_all_cells_V": {"mean": -0.138, "standard_error": 0.072, "cells": 128, "mean_from_the_stack_with_no_layer": 0.127}, "r2SCAN": {"vacuum_step_hafnia_less_silica_eV": -1.414, "slab_gap_eV": 2.928, "highest_filled_state_shares": {"O": 0.93, "Si": 0.0, "Hf": 0.05, "Tb": 0.0, "Nb": 0.02}, "lowest_empty_state_shares": {"O": 0.33, "Si": 0.0, "Hf": 0.05, "Tb": 0.01, "Nb": 0.6}, "threshold_shift_V": 0.407, "largest_force_left_eV_per_angstrom": 0.116, "dopants": {"Nb": {"effective_coordination_number": 4.6, "oxygen_bond_angstrom": 1.904, "share_of_its_oxygens_on_Si": 0.17, "share_of_its_oxygens_on_Hf": 0.67}, "Tb": {"effective_coordination_number": 5.41, "oxygen_bond_angstrom": 2.269, "share_of_its_oxygens_on_Si": 0.18, "share_of_its_oxygens_on_Hf": 0.73}}, "Si_O_Si_bridges": 44, "oxygens_on_one_Si": 8, "O_O_bonds": 0}, "structure_from_the_learned_potentials": {"cell_angstrom": [10.5, 10.5, 29.0], "elements": "O Si O Si O O O O O O Si O Si O O O O Si O Si O O O Si O O Si O O O O Si Si Si O O Si O Si O O O O O O O Si Si Si O Si O Si Si O Si O O O O Si O Si Si O O O O O O Si O O Hf O O Hf Hf Hf Hf O Hf O O Hf O Hf Hf Hf Hf O Hf O O O Hf O O Hf Hf O O O O O O O O O O O Hf Hf O O O O O Hf O Hf Hf O Hf Hf O O O Hf O O O O O O O Hf O O O O O O O O O Tb Nb O O O O O O Nb O O Tb Nb Nb O O O O O Tb O Tb", "tags": "011100111010010010100100011001100000111000110001110100000111101111111011211212222112122221111221122112222122121211212221211211122221121111121211111111111111111111111111", "positions_angstrom": [[3.092, 1.121, 7.407], [0.134, 8.731, 11.446], [5.472, 5.778, 9.369], [5.971, 9.177, 10.831], [2.183, 6.984, 5.616], [3.866, 6.94, 7.657], [1.864, 2.297, 9.294], [10.295, 7.72, 10.209], [2.524, 1.03, 11.468], [9.058, 6.115, 8.325], [2.793, 10.068, 10.741], [5.565, 9.463, 7.249], [1.804, 0.98, 8.373], [8.723, 3.961, 10.215], [3.583, 2.873, 5.593], [0.832, 9.074, 6.255], [8.209, 1.404, 10.144], [8.568, 6.41, 6.815], [2.103, 10.169, 9.272], [7.041, 9.083, 7.81], [3.903, 4.361, 7.89], [1.785, 9.01, 11.471], [1.005, 6.893, 7.928], [4.42, 4.039, 6.376], [9.868, 6.897, 5.926], [7.017, 5.471, 11.502], [6.679, 6.643, 12.577], [9.535, 0.22, 5.246], [8.294, 2.97, 7.876], [0.185, 2.585, 11.136], [4.378, 9.665, 10.719], [8.001, 0.454, 5.779], [0.483, 0.132, 5.981], [3.167, 1.306, 5.802], [6.786, 10.088, 5.041], [8.024, 4.979, 6.192], [3.203, 5.107, 11.466], [6.382, 3.336, 9.816], [8.166, 2.052, 14.371], [7.524, 7.674, 7.057], [7.779, 2.079, 5.601], [0.487, 0.898, 7.428], [6.77, 8.949, 9.411], [9.362, 3.119, 14.857], [7.997, 10.326, 7.308], [5.934, 3.531, 6.583], [3.774, 6.914, 6.012], [7.894, 2.839, 9.462], [1.78, 2.377, 10.908], [0.047, 8.171, 12.968], [7.532, 3.424, 6.524], [4.689, 4.462, 11.488], [3.947, 5.738, 8.763], [5.308, 9.598, 5.652], [4.627, 8.132, 5.301], [0.841, 7.464, 6.404], [4.285, 0.281, 5.234], [6.903, 10.245, 11.632], [5.939, 7.835, 11.726], [9.631, 10.024, 11.343], [8.333, 0.524, 11.517], [4.343, 5.45, 5.548], [10.448, 6.488, 9.125], [5.956, 4.743, 10.525], [9.98, 4.694, 12.424], [0.399, 5.177, 9.968], [2.311, 3.757, 11.524], [2.96, 5.837, 10.011], [8.472, 1.388, 12.907], [1.712, 0.873, 5.17], [10.114, 4.126, 10.94], [5.354, 2.105, 16.52], [3.752, 3.089, 21.952], [6.466, 8.553, 18.636], [0.908, 4.38, 16.097], [8.952, 8.336, 23.906], [9.228, 9.978, 16.194], [10.249, 3.084, 23.535], [2.338, 8.337, 22.434], [5.001, 3.085, 23.536], [6.472, 10.085, 22.144], [3.765, 9.902, 19.826], [5.673, 8.229, 16.922], [9.001, 6.584, 21.949], [9.31, 10.059, 19.712], [8.952, 1.338, 23.906], [10.249, 6.584, 23.534], [10.25, 10.084, 23.535], [7.586, 1.335, 22.431], [0.461, 4.087, 14.0], [2.681, 4.791, 20.437], [3.752, 3.238, 19.763], [5.493, 10.422, 18.986], [9.001, 10.084, 21.949], [3.703, 8.338, 23.91], [6.497, 4.783, 18.658], [7.408, 6.64, 18.388], [3.702, 4.842, 23.911], [2.336, 4.838, 22.435], [3.414, 6.591, 19.854], [5.652, 2.982, 19.244], [0.893, 4.835, 23.957], [3.702, 1.338, 23.909], [8.952, 4.836, 23.907], [1.224, 6.587, 22.146], [6.277, 4.782, 16.536], [9.002, 3.085, 21.948], [6.146, 8.334, 23.955], [2.881, 1.377, 20.124], [6.474, 3.084, 22.146], [8.002, 9.939, 18.033], [5.0, 10.084, 23.536], [1.47, 1.4, 18.325], [7.867, 8.441, 20.306], [6.145, 1.335, 23.957], [2.441, 8.347, 20.328], [1.223, 3.085, 22.147], [1.224, 10.087, 22.146], [7.587, 4.835, 22.431], [10.466, 10.359, 17.804], [2.336, 1.336, 22.435], [2.669, 5.124, 16.884], [9.844, 5.762, 17.887], [7.586, 8.336, 22.432], [9.121, 6.499, 19.793], [4.495, 5.266, 18.633], [8.012, 1.337, 20.08], [3.752, 10.086, 21.951], [5.0, 6.584, 23.535], [6.472, 6.584, 22.144], [3.752, 6.588, 21.951], [2.643, 3.162, 18.13], [2.548, 10.061, 18.277], [0.894, 8.335, 23.959], [4.872, 8.036, 19.743], [10.228, 8.191, 19.364], [9.418, 3.012, 19.843], [7.6, 4.881, 20.32], [0.149, 8.334, 15.797], [0.894, 1.334, 23.959], [3.724, 4.162, 15.372], [6.145, 4.834, 23.957], [2.072, 6.393, 18.394], [0.622, 6.112, 14.302], [6.772, 2.907, 14.173], [2.75, 6.836, 15.952], [6.796, 1.408, 18.093], [9.616, 4.335, 16.871], [1.905, 1.273, 16.327], [8.212, 8.435, 15.43], [8.831, 5.72, 15.494], [7.984, 1.068, 15.684], [10.151, 4.811, 20.191], [8.128, 7.115, 13.183], [9.569, 7.232, 14.46], [10.333, 0.287, 14.697], [0.104, 1.276, 19.962], [2.254, 7.621, 13.972], [5.449, 3.508, 15.441], [1.601, 0.81, 14.611], [1.61, 2.503, 13.736], [2.609, 9.839, 14.176], [8.085, 3.504, 18.032], [10.441, 2.883, 17.976], [5.795, 6.24, 13.862], [6.68, 6.864, 15.73], [2.838, 6.092, 12.635], [1.288, 8.317, 17.72]]}, "structure_after_r2SCAN": {"cell_angstrom": [10.5, 10.5, 29.0], "elements": "O Si O Si O O O O O O Si O Si O O O O Si O Si O O O Si O O Si O O O O Si Si Si O O Si O Si O O O O O O O Si Si Si O Si O Si Si O Si O O O O Si O Si Si O O O O O O Si O O Hf O O Hf Hf Hf Hf O Hf O O Hf O Hf Hf Hf Hf O Hf O O O Hf O O Hf Hf O O O O O O O O O O O Hf Hf O O O O O Hf O Hf Hf O Hf Hf O O O Hf O O O O O O O Hf O O O O O O O O O Tb Nb O O O O O O Nb O O Tb Nb Nb O O O O O Tb O Tb", "tags": "011100111010010010100100011001100000111000110001110100000111101111111011211212222112122221111221122112222122121211212221211211122221121111121211111111111111111111111111", "positions_angstrom": [[3.092, 1.121, 7.407], [0.149, 8.716, 11.398], [5.477, 5.767, 9.352], [5.977, 9.158, 10.83], [2.183, 6.984, 5.616], [3.866, 6.94, 7.657], [1.849, 2.298, 9.291], [10.301, 7.706, 10.175], [2.536, 1.033, 11.452], [9.058, 6.115, 8.325], [2.807, 10.069, 10.732], [5.565, 9.463, 7.249], [1.804, 0.98, 8.373], [8.721, 3.922, 10.23], [3.583, 2.873, 5.593], [0.832, 9.074, 6.255], [8.199, 1.367, 10.108], [8.568, 6.41, 6.815], [2.118, 10.169, 9.262], [7.041, 9.083, 7.81], [3.903, 4.361, 7.89], [1.788, 9.012, 11.449], [1.005, 6.893, 7.928], [4.42, 4.039, 6.376], [9.868, 6.897, 5.926], [7.026, 5.438, 11.462], [6.646, 6.589, 12.541], [9.535, 0.22, 5.246], [8.294, 2.97, 7.876], [0.191, 2.579, 11.153], [4.392, 9.67, 10.721], [8.001, 0.454, 5.779], [0.483, 0.132, 5.981], [3.167, 1.306, 5.802], [6.786, 10.088, 5.041], [8.024, 4.979, 6.192], [3.214, 5.11, 11.46], [6.379, 3.31, 9.788], [8.194, 2.064, 14.288], [7.524, 7.674, 7.057], [7.779, 2.079, 5.601], [0.487, 0.898, 7.428], [6.774, 8.948, 9.407], [9.414, 3.095, 14.773], [7.997, 10.326, 7.308], [5.934, 3.531, 6.583], [3.774, 6.914, 6.012], [7.894, 2.816, 9.454], [1.782, 2.379, 10.904], [0.028, 8.104, 12.89], [7.532, 3.424, 6.524], [4.688, 4.436, 11.455], [3.947, 5.738, 8.763], [5.308, 9.598, 5.652], [4.627, 8.132, 5.301], [0.841, 7.464, 6.404], [4.285, 0.281, 5.234], [6.93, 10.201, 11.64], [5.926, 7.8, 11.7], [9.656, 10.012, 11.288], [8.35, 0.493, 11.478], [4.343, 5.45, 5.548], [10.452, 6.469, 9.111], [5.957, 4.716, 10.493], [9.998, 4.712, 12.411], [0.398, 5.151, 9.942], [2.303, 3.771, 11.506], [2.969, 5.856, 10.015], [8.512, 1.37, 12.846], [1.712, 0.873, 5.17], [10.115, 4.119, 10.935], [5.336, 2.173, 16.311], [3.705, 3.018, 21.832], [6.426, 8.523, 18.482], [0.906, 4.348, 16.05], [8.905, 8.264, 23.787], [9.248, 9.972, 16.086], [10.202, 3.013, 23.415], [2.291, 8.266, 22.314], [4.954, 3.014, 23.416], [6.426, 10.014, 22.025], [3.735, 9.832, 19.705], [5.676, 8.249, 16.748], [8.954, 6.513, 21.829], [9.256, 9.996, 19.595], [8.905, 1.266, 23.787], [10.202, 6.513, 23.415], [10.203, 10.013, 23.416], [7.539, 1.264, 22.311], [0.533, 4.085, 13.954], [2.687, 4.71, 20.324], [3.713, 3.144, 19.654], [5.448, 10.385, 18.858], [8.954, 10.013, 21.83], [3.656, 8.267, 23.79], [6.439, 4.742, 18.501], [7.351, 6.6, 18.233], [3.656, 4.77, 23.791], [2.29, 4.767, 22.315], [3.37, 6.527, 19.743], [5.604, 2.946, 19.09], [0.846, 4.764, 23.837], [3.656, 1.267, 23.789], [8.906, 4.765, 23.788], [1.177, 6.516, 22.026], [6.284, 4.761, 16.395], [8.956, 3.014, 21.828], [6.099, 8.263, 23.835], [2.83, 1.303, 20.023], [6.427, 3.013, 22.026], [7.971, 9.906, 17.905], [4.953, 10.013, 23.416], [1.43, 1.328, 18.241], [7.796, 8.379, 20.18], [6.098, 1.264, 23.838], [2.4, 8.279, 20.204], [1.176, 3.014, 22.028], [1.177, 10.016, 22.027], [7.54, 4.764, 22.311], [10.441, 10.295, 17.718], [2.289, 1.265, 22.315], [2.677, 5.086, 16.855], [9.809, 5.742, 17.78], [7.539, 8.264, 22.312], [9.048, 6.44, 19.662], [4.424, 5.242, 18.428], [7.95, 1.284, 19.949], [3.705, 10.015, 21.831], [4.953, 6.513, 23.415], [6.426, 6.513, 22.024], [3.705, 6.517, 21.831], [2.6, 3.087, 18.036], [2.525, 10.002, 18.168], [0.848, 8.264, 23.839], [4.814, 7.975, 19.553], [10.168, 8.133, 19.276], [9.355, 2.934, 19.729], [7.497, 4.86, 20.195], [0.198, 8.318, 15.666], [0.848, 1.263, 23.839], [3.689, 4.22, 15.269], [6.098, 4.763, 23.837], [1.967, 6.274, 18.371], [0.677, 6.1, 14.279], [6.831, 2.939, 14.046], [2.702, 6.865, 16.006], [6.744, 1.367, 17.908], [9.599, 4.288, 16.784], [1.863, 1.209, 16.249], [8.275, 8.408, 15.385], [8.864, 5.657, 15.389], [8.0, 1.07, 15.594], [10.059, 4.74, 20.061], [8.04, 7.092, 13.229], [9.603, 7.19, 14.398], [10.346, 0.233, 14.558], [0.052, 1.203, 19.872], [2.284, 7.637, 13.989], [5.434, 3.575, 15.231], [1.607, 0.783, 14.519], [1.666, 2.493, 13.691], [2.672, 9.86, 14.089], [8.05, 3.478, 17.919], [10.397, 2.815, 17.882], [5.736, 6.115, 13.787], [6.719, 6.846, 15.595], [2.862, 6.075, 12.646], [1.279, 8.226, 17.637]]}, "notes_on_the_results": {"known_limit": "Where our DFT code holds a lanthanide's 4f shell in the core, it uses pslibrary's PAW files with an added f projector. That projector was set by agreement with VASP, so a repeat in VASP isn't wholly independent. "}, "run_times": ["melt and quench of 2 cells with the learned potential PET-MAD, 64 runs (168 atoms): 2,110 to 5,756 s each on 4 vCPUs (AMD EPYC, Intel Xeon).", "r²SCAN relaxation in our DFT code, 128 runs (168 atoms): 141 to 1,227 s each on 16 vCPUs (AMD EPYC, Intel Xeon).", "HSE06 single point in our DFT code, 4 runs (168 atoms): 643 to 1,823 s each on 16 vCPUs (AMD EPYC, Intel Xeon)."]}